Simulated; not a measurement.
{"material": "amorphous Si₁₀Te₉₀ oxide", "nominal_atomic_percent": {"O": 66.67, "Si": 3.33, "Te": 30.0}, "how_its_cells_were_made": "The learned potential PET-MAD-S 1.6 cooled 6 melts of about 100 atoms (starting temperature 2600 to 3200 K) at 58 to 70 K/ps, with its pressure corrected to DFT's, to 45% of their starting temperature, and then to 300 K in a few ps. VASP, in r²SCAN+rVV10 without spin, then relaxed each glass's atoms and volume at 0 K. Springs kept the hot anions from pairing. So fast a quench leaves more disorder than a real glass has, and the composition may really crystallise or unmix.", "cell": "Number 3 of 6. One cell's values scatter about the glass's.", "atoms_in_the_cell": {"O": 66, "Si": 3, "Te": 30}, "structure": {"method": "A learned potential's quench, last relaxed in r²SCAN+rVV10 by our DFT code.", "cubic_cell_side_angstrom": 11.536, "positions_angstrom": {"O": [[10.7, 8.69, 3.66], [5.24, 6.06, 1.58], [1.64, 1.05, 4.58], [6.4, 11.17, 4.14], [0.25, 6.28, 2.86], [11.19, 2.2, 9.3], [2.48, 10.14, 6.58], [8.05, 2.0, 4.29], [10.76, 3.08, 0.56], [11.35, 7.14, 5.7], [11.38, 5.04, 10.37], [5.15, 10.27, 7.07], [1.74, 5.24, 4.68], [4.47, 4.02, 11.49], [11.12, 7.81, 9.95], [4.87, 10.91, 1.77], [9.16, 2.85, 7.32], [3.7, 4.33, 2.54], [7.55, 6.82, 1.78], [6.47, 2.02, 6.63], [9.6, 9.33, 8.15], [1.37, 6.54, 8.46], [3.84, 0.68, 8.44], [3.32, 1.73, 1.94], [9.74, 10.86, 0.87], [5.69, 8.52, 3.12], [11.02, 10.88, 9.87], [0.36, 9.48, 0.32], [7.53, 1.86, 9.2], [7.58, 2.51, 0.27], [3.63, 7.9, 7.94], [6.26, 3.3, 2.66], [11.06, 3.71, 3.23], [3.85, 2.74, 4.57], [1.11, 6.84, 0.43], [1.11, 0.52, 7.54], [7.5, 0.04, 10.99], [11.14, 9.92, 5.89], [0.13, 1.25, 2.28], [4.23, 6.0, 4.87], [9.04, 8.35, 5.66], [10.05, 7.79, 1.18], [2.88, 4.6, 9.36], [8.78, 4.22, 1.97], [9.31, 6.3, 3.73], [2.87, 6.87, 2.68], [5.31, 1.54, 10.74], [5.36, 3.58, 8.85], [9.0, 10.93, 3.33], [7.99, 7.18, 8.27], [4.3, 7.22, 10.35], [0.35, 4.38, 7.71], [10.45, 1.02, 4.79], [6.2, 8.91, 9.16], [3.71, 10.02, 9.82], [6.4, 4.3, 5.27], [2.48, 2.74, 7.33], [7.6, 9.36, 1.08], [2.39, 7.82, 5.12], [1.57, 4.29, 1.02], [2.9, 8.73, 0.47], [10.15, 0.3, 7.53], [2.05, 10.78, 2.25], [6.87, 6.78, 10.82], [6.43, 7.09, 6.04], [1.48, 0.95, 11.17]], "Si": [[6.92, 1.52, 10.68], [2.75, 6.47, 4.27], [10.65, 8.52, 5.26]], "Te": [[11.47, 5.23, 0.83], [6.09, 6.13, 4.52], [9.0, 7.94, 2.8], [2.83, 0.9, 6.78], [3.72, 8.8, 6.27], [4.95, 10.21, 3.54], [7.09, 4.17, 1.19], [0.35, 0.03, 3.71], [5.19, 10.81, 8.84], [8.03, 8.75, 7.23], [11.1, 6.17, 8.89], [7.21, 3.2, 7.88], [6.03, 7.02, 9.15], [2.21, 4.77, 7.59], [11.18, 1.05, 10.88], [6.07, 2.54, 4.52], [3.07, 0.12, 0.94], [11.13, 5.54, 4.44], [10.02, 2.55, 2.23], [7.95, 11.16, 1.36], [2.83, 8.31, 9.91], [8.64, 0.29, 4.91], [3.41, 5.43, 1.0], [11.34, 10.34, 7.86], [10.17, 9.1, 11.15], [2.52, 2.96, 3.27], [6.08, 7.73, 1.0], [1.39, 8.33, 1.6], [3.96, 2.96, 9.97], [10.94, 2.12, 7.4]]}}, "density": {"method": "The volume that VASP's r²SCAN+rVV10 gave after the learned potential's quench.", "known_error": "It was 4% from the measured density (root mean square) in 45 oxide glasses and dense films.", "g_per_cm3": 5.37}, "thermal_conductivity": {"method": "Calculated by the harmonic theory of Allen and Feldman, in r²SCAN+rVV10 without spin, by our plane-wave PAW DFT code. That relaxed the cell's atoms again at its volume, to 0.003 eV/Å, and found its force constants by perturbation theory, at 500 eV and Γ. They were interpolated to 4×4×4 wavevectors, with the long-ranged forces of the Born charges. A mode's diffusivity sums its couplings to the others by the heat flux, and we gave that sum's delta function a Gaussian's standard deviation of 0.94 meV, which is four spacings of the lower half of the modes. The modes have Bose–Einstein statistics, and the structure is frozen at every temperature. Anharmonicity, the long free paths of sound waves, any electrons' heat and a film's interfaces are left out.", "known_error": "It usually reads low, and it failed its check on films. For about 55 bulk oxide glasses at room temperature, it gave a median 0.8 of the measured value, and 0.65 to 1.1 for eight in ten. About a quarter of those were measured as diffusivities, which we multiplied by our own heat capacities. For 19 oxide and nitride films the median was 0.8 too, but that range was 0.5 to 1.6, and it predicted the changes between one laboratory's films no better than assuming none. In–Zn and In–Ga–Zn oxides read 0.45 to 0.75, and no oxide of Hf or Zr could be checked. Other temperatures are nearly unchecked, and the cold values can be much lower still, as Si₃N₄'s was at 100 K.", "cautions": ["Some of these results are doubtful; see the notes after them."], "at_300_k_w_per_m_k": 0.545, "along_x_y_and_z_at_300_k_w_per_m_k": [0.533, 0.555, 0.547], "by_temperature_w_per_m_k": {"100 K": 0.315, "150 K": 0.404, "200 K": 0.467, "250 K": 0.512, "300 K": 0.545, "400 K": 0.587, "500 K": 0.611, "600 K": 0.626}, "notes_on_the_results": {"cautions": ["In this cell, some interpolated modes away from Γ are imaginary, and are left out."]}}, "dielectric_response": {"method": "Perturbation theory in r²SCAN+rVV10 by our DFT code, on a shifted 2×2×2 mesh, with the ions' part from the harmonic modes at Γ. One soft mode can dominate that part in a cell.", "known_error": "These weren't themselves checked against measurements. In 356 oxide cells both constants were a median 2% above those of a method in VASP, whose static constant erred by about 25% against measured oxides. That one was 1.6 to 1.8 times too high for five of nine films with much La or Zr, and only 0.4 to 0.6 of the four highest measured constants, those of Nb₂O₅, SrTa₂O₆, LaLuO₃ and a bismuth borate.", "electronic_dielectric_constant": 4.54, "static_dielectric_constant": 29.7, "mean_born_charges_e": {"O": -2.26, "Si": 3.8, "Te": 4.59}}, "run_times": ["r²SCAN+rVV10 relaxation, perturbation theory with a field and Allen–Feldman sums in our DFT code (99 atoms): 820 s on 16 vCPUs (AMD EPYC)."]}